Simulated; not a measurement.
{"formula": "CuInHfS3", "space_group": "P2_1/m", "property": "refractive index and optical absorption", "method": {"name": "r²SCAN by independent particles, moved to HSE06's gap, without excitons, local fields, phonons or spin–orbit coupling", "program": "dft", "known_error": "In our tests on 54 crystals with direct gaps over 1.2 eV, it missed the refractive index measured below the gap by 3% on average, while Abbe numbers were about a quarter too high, and absorption near the edge was often only half the measured."}, "notes": ["The onsets share the error of HSE06's gap. In our tests on nine compounds of Cu with an early transition metal, HSE06 was usually too wide, by 0.3 eV on average, and in two such oxides of Ag it was within 0.25.", "Coordinates of k are in the reciprocal axes of the conventional cell.", "The remaining notes are on the crystal's structure and ground state.", "r²SCAN puts Cu's and Ag's filled d levels too high, so such a compound's gap is typically 0.6 to 1.1 eV too narrow, and can close."], "caution": "Some of these results are doubtful; see the notes after them.", "structure": {"cell": {"a": 8.525, "b": 3.699, "c": 8.948, "beta": 110.8}, "sites": [["Cu", "2e", 0.08, 0.25, 0.1018], ["In", "2e", 0.2175, 0.25, 0.7574], ["Hf", "2e", 0.6837, 0.25, 0.6611], ["S", "2e", 0.124, 0.25, 0.3704], ["S", "2e", 0.5316, 0.25, 0.3493], ["S", "2e", 0.784, 0.25, 0.9584]], "relaxed_in": "r²SCAN", "starting_structure": "a calculated one from the Alexandria database"}, "values": {"refractive_index_at_long_wavelengths": 2.94, "electronic_permittivity": 8.66, "refractive_index_at_589_nm": 3.38, "refractive_index_at_589_nm_by_polarisation": {"at 3° from a": 3.21, "along b": 3.39, "nearly perpendicular to the ab plane": 3.52}, "birefringence_at_long_wavelengths": 0.179, "birefringence_at_589_nm": 0.314, "abbe_number": null, "onset_of_direct_absorption_at_1_per_μm_eV": 1.76, "onset_above_band_gap_eV": 0.42, "onset_of_direct_absorption_at_10_per_μm_eV": 2.56, "direct_absorption_at_589_nm_per_μm": 3.7, "efficiency_of_an_ideal_solar_cell_0.5_μm_thick_by_direct_absorption_percent": 22.4}, "ground_state": {"method": "r²SCAN", "program": "dft", "energy_above_hull_meV_per_atom": 53, "magnetic_order": "none"}, "notes_on_the_results": {"notes": ["Every transition is moved up by 0.49 eV, which makes the least direct gap 1.35 eV, as in HSE06. That is also its band gap, to within 0.02 eV.", "The transition across r²SCAN's least direct gap, at the zone-boundary point k = (0.5, 0, −0.5), is forbidden or nearly so: its Kane energy 2|p|²/m is under 0.01 eV. The first transition at that point whose mean Kane energy is 1 eV or more lies 1.71 eV higher.", "Direct absorption that is under 1 per μm, but can still matter in a thick piece, begins at the least direct gap of 1.35 eV.", "Some polarisation reaches 1 per μm at 1.74 eV, and at 1.88 eV all of them do, a spread of 0.13 eV. The first polarisation lies nearly perpendicular to the bc plane and the last nearly perpendicular to the ab plane, 67° apart.", "Up to 8 eV, the mean ε₂, smoothed by 0.1 eV, has peaks of 14 at 3.4 eV and 8.7 at 6.0 eV.", "Light of 589 nm lies above the direct gap, so the index there is the real part of a complex one, which we haven't tested and which can change fast with the wavelength. The mean index rises by 0.4524 from 656 to 486 nm, for an Abbe number of 5.3, which doesn't count, since the crystal absorbs at or near those wavelengths.", "Sunlight (AM1.5G) offers 35.0 mA/cm² above the band gap of 1.34 eV, of which a film 500 nm thick on a mirror, with no reflection at its front, absorbs 23.6. With only the radiative loss of a perfect absorber with that gap, a film's efficiency would be 22.4%."]}, "run_times": {"this_property": ["HSE06 single point with band energies (12 atoms, 70 k-points, bands at 6 k-points): 25 s on 16 vCPUs (AMD EPYC).", "HSE06 single point (12 atoms, 70 k-points): 16 s on 16 vCPUs (AMD EPYC).", "r²SCAN single point with independent-particle optics (12 atoms, 120 k-points, 60-point k-mesh for the optics, 136 bands, k·p interpolation between the k-points): 2.2 min on 4 vCPUs (Intel Xeon).", "r²SCAN single point with independent-particle optics (12 atoms, 120 k-points, 1 k-point for the optics, 28 empty bands): 57 s on 4 vCPUs (Intel Xeon).", "Together these used 23 vCPU-minutes."]}}